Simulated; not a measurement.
{"material": "amorphous SiO₂/largely crystalline HfO₂ with an oxide layer of 75% Th and 25% B", "family": "dipole layers between amorphous silica and largely crystalline hafnia", "design": {"dopant": "B", "codopant": "Th", "share": 75}, "added_cations_1e14_per_cm2": {"B": 1.81, "Th": 5.44}, "method": "Learned potentials made this structure. NEP89 quenched the two films, and PET-MAD relaxed them, and then, with every mass set to 25 u, melted the middle of the stack at 5000 K, held it at 3200 K for 4.5 ps, cooled it to 1400 K in 9 ps and then to 100 K, and relaxed it. r²SCAN at 500 eV (PAW, Γ point, dipole correction) then relaxed it for up to 12 steps, towards 0.12 eV/Å. Atoms tagged 0 stayed where the potentials put them, and those tagged 2 moved as one body. The undoped stacks' and crystalline oxides' values were calculated beforehand in the DFT code, with the same PAW files. A threshold shift is the vacuum step of a blank, which is the same stack with a layer of HfO₂, less this stack's.", "check_against_measurements": "This method missed its check: for six elements, differences between mean shifts were 0.32 V off, where 0.25 was allowed and predicting no change gives 0.44. That supports a large change's direction, and not its size. The other quantities are unchecked. No measured shift was compared for B. No measured shift was compared for Th.", "limits": "There is no silicon channel, gate metal or fixed charge, and the layer was put at the interface by hand. The potentials have no explicit long-range electrostatics. PET-MAD's energies favour large dipoles more than r²SCAN's do, so it probably exaggerates differences between layers. The slab's free faces can set its gap. The melt's height is fixed by an assumed volume for each oxide, which the added thickness mostly repeats.", "note": "This is one small glass. Its step scatters from glass to glass by 0.6 to 1.2 V, depending on the layer, so only the mean of many is a prediction. A state's shares are as the DFT code divides it among the atoms, and another division would give other shares.", "zero_of_the_shifts": "The blank only adds HfO₂ to HfO₂, which should shift nothing, yet its vacuum step lies 0.26 ± 0.05 V from that of the stack with no layer, for an unknown cause. So the zero of these shifts is unsure by about that much, and those from the blank were mostly more negative than the measured ones.", "threshold_shift_of_all_cells_V": {"mean": -0.376, "standard_error": 0.064, "cells": 128, "mean_from_the_stack_with_no_layer": -0.111}, "r2SCAN": {"vacuum_step_hafnia_less_silica_eV": -1.651, "slab_gap_eV": 4.183, "highest_filled_state_shares": {"O": 0.95, "Si": 0.0, "Hf": 0.04, "Th": 0.0, "B": 0.0}, "lowest_empty_state_shares": {"O": 0.42, "Si": 0.0, "Hf": 0.49, "Th": 0.09, "B": 0.0}, "threshold_shift_V": -0.348, "largest_force_left_eV_per_angstrom": 0.075, "dopants": {"B": {"effective_coordination_number": 2.96, "oxygen_bond_angstrom": 1.371, "share_of_its_oxygens_on_Si": 0.33, "share_of_its_oxygens_on_Hf": 0.5}, "Th": {"effective_coordination_number": 5.91, "oxygen_bond_angstrom": 2.351, "share_of_its_oxygens_on_Si": 0.08, "share_of_its_oxygens_on_Hf": 0.79}}, "Si_O_Si_bridges": 45, "oxygens_on_one_Si": 6, "O_O_bonds": 0}, "HSE06_on_that_structure": {"vacuum_step_hafnia_less_silica_eV": -1.783, "slab_gap_eV": 5.31}, "structure_from_the_learned_potentials": {"cell_angstrom": [10.5, 10.5, 29.0], "elements": "O O O O Si O O Si O O O Si O O Si O O Si O O O O O O O O O O Si O Si O Si O O Si O Si O O O O Si O Si O O Si O O Si Si Si O O Si O O O O O Si Si O Si Si O Si Si Si O O O O O O O O O O O Hf Hf O Hf Hf O O O O O O O O O O O O O Hf O Hf O Hf O O O Hf O O O O Hf O O O O O Hf O Hf O Hf Hf Hf Hf Hf Hf Hf Hf O O O Hf Hf O O Hf O O O Hf O Hf Th Th O O O O O Th O O Th O O O O O B Th Th O O O B", "tags": "10111101010011110011001101001001100010001001010101010111000000010100100111211111222121211122212122222212121112221111221211211111212212222222111211111111111111111111111", "positions_angstrom": [[0.896, 1.983, 9.498], [8.316, 8.392, 5.18], [5.577, 3.433, 13.598], [1.97, 0.754, 11.732], [1.921, 2.406, 11.885], [9.272, 5.291, 12.753], [6.318, 6.711, 5.001], [4.201, 3.474, 10.063], [1.421, 1.264, 5.255], [6.46, 0.778, 10.009], [6.534, 1.057, 5.68], [5.37, 5.598, 5.693], [4.203, 9.94, 9.972], [4.234, 4.862, 9.21], [8.89, 9.071, 11.238], [0.342, 2.87, 11.759], [9.181, 1.003, 5.321], [1.27, 0.757, 8.552], [7.857, 10.109, 11.948], [8.962, 1.388, 10.575], [0.269, 9.429, 5.456], [5.67, 9.144, 5.488], [8.746, 7.662, 11.972], [3.477, 7.437, 8.986], [2.613, 5.385, 7.296], [6.878, 5.865, 11.619], [7.86, 4.992, 7.857], [8.038, 2.604, 7.038], [5.572, 6.678, 12.223], [3.978, 0.631, 5.456], [2.709, 4.539, 5.912], [9.069, 5.979, 10.013], [3.804, 8.392, 10.302], [3.137, 3.019, 6.209], [5.168, 0.045, 7.753], [8.206, 8.943, 8.08], [1.362, 9.94, 9.436], [0.126, 0.5, 5.839], [1.202, 4.577, 5.32], [2.591, 0.856, 7.625], [2.773, 3.258, 10.781], [9.595, 8.329, 7.501], [6.825, 8.054, 5.762], [6.098, 7.489, 13.532], [2.78, 1.459, 6.124], [4.436, 2.12, 9.178], [8.992, 4.563, 5.518], [8.498, 6.115, 11.567], [10.44, 6.802, 5.527], [5.349, 3.443, 11.212], [10.389, 5.257, 6.0], [1.445, 9.849, 11.063], [3.793, 6.082, 8.137], [10.432, 9.521, 11.516], [9.4, 3.589, 9.503], [7.518, 1.004, 11.2], [3.939, 5.173, 5.024], [8.042, 10.459, 7.514], [7.034, 8.044, 7.391], [0.086, 0.824, 7.451], [4.993, 6.322, 7.093], [9.786, 8.22, 5.886], [7.77, 4.099, 6.508], [8.387, 8.954, 9.68], [9.235, 4.966, 8.727], [5.046, 0.615, 9.243], [6.305, 4.276, 5.849], [5.329, 0.082, 6.13], [10.116, 2.477, 10.36], [7.97, 1.132, 6.403], [10.423, 5.112, 7.635], [2.486, 8.609, 11.271], [1.724, 6.689, 19.775], [9.658, 1.68, 18.523], [5.742, 7.039, 23.945], [9.75, 7.109, 20.225], [4.676, 0.056, 20.292], [4.339, 3.627, 20.393], [9.648, 8.897, 18.446], [3.784, 1.894, 18.279], [8.504, 1.788, 22.182], [1.784, 8.784, 23.571], [4.37, 0.036, 22.472], [3.48, 5.257, 17.95], [9.618, 3.538, 22.472], [0.114, 5.26, 19.596], [5.782, 5.282, 21.989], [8.349, 2.976, 16.781], [2.11, 5.144, 15.132], [3.618, 8.558, 18.642], [8.183, 7.034, 23.997], [2.932, 0.035, 23.996], [3.255, 5.286, 22.183], [7.982, 0.186, 17.127], [0.491, 7.037, 23.943], [6.998, 2.1, 12.275], [5.742, 3.535, 23.946], [0.534, 8.784, 21.986], [2.932, 3.535, 23.999], [1.783, 5.285, 23.571], [8.183, 0.035, 23.995], [7.036, 8.784, 23.572], [1.362, 8.706, 17.482], [1.784, 1.783, 23.571], [0.581, 5.296, 17.63], [0.532, 5.286, 21.985], [9.88, 0.024, 20.41], [0.8, 8.659, 19.739], [4.512, 6.902, 20.392], [3.255, 1.787, 22.182], [8.506, 8.785, 22.182], [8.503, 5.286, 22.181], [8.15, 7.269, 18.616], [4.317, 5.744, 12.667], [5.026, 7.708, 11.087], [6.214, 7.287, 18.168], [8.183, 3.537, 23.999], [5.782, 1.777, 21.989], [9.889, 1.575, 16.431], [0.532, 1.776, 21.987], [5.226, 1.98, 19.672], [7.404, 8.84, 19.763], [7.035, 1.784, 23.573], [3.361, 5.364, 19.882], [5.333, 8.648, 19.681], [0.726, 1.747, 19.867], [8.311, 10.488, 19.154], [3.657, 4.407, 13.979], [4.369, 3.536, 22.475], [8.152, 3.269, 18.743], [2.932, 7.035, 23.996], [5.783, 8.783, 21.989], [1.755, 0.007, 19.598], [9.62, 0.036, 22.47], [7.035, 5.285, 23.573], [3.255, 8.785, 22.182], [0.492, 3.537, 23.941], [4.37, 7.037, 22.472], [5.742, 0.036, 23.945], [0.491, 0.036, 23.943], [9.69, 3.47, 20.297], [10.126, 8.704, 16.377], [0.422, 7.235, 15.343], [9.62, 7.036, 22.47], [9.816, 5.218, 14.901], [2.172, 3.488, 16.99], [0.169, 3.162, 15.528], [3.897, 3.145, 15.678], [4.797, 5.592, 15.534], [6.061, 1.158, 16.055], [1.278, 1.392, 17.263], [6.152, 3.473, 15.935], [4.036, 8.45, 15.963], [10.106, 10.392, 15.43], [2.614, 6.903, 16.56], [1.651, 3.651, 19.545], [5.787, 10.233, 17.95], [7.276, 1.605, 19.687], [7.636, 5.296, 15.406], [6.192, 3.407, 18.324], [6.584, 0.36, 16.989], [6.155, 7.299, 15.659], [3.256, 10.355, 17.547], [8.421, 7.611, 16.624], [2.502, 2.938, 13.279], [8.582, 5.281, 18.8], [5.965, 3.013, 12.351]]}, "structure_after_r2SCAN": {"cell_angstrom": [10.5, 10.5, 29.0], "elements": "O O O O Si O O Si O O O Si O O Si O O Si O O O O O O O O O O Si O Si O Si O O Si O Si O O O O Si O Si O O Si O O Si Si Si O O Si O O O O O Si Si O Si Si O Si Si Si O O O O O O O O O O O Hf Hf O Hf Hf O O O O O O O O O O O O O Hf O Hf O Hf O O O Hf O O O O Hf O O O O O Hf O Hf O Hf Hf Hf Hf Hf Hf Hf Hf O O O Hf Hf O O Hf O O O Hf O Hf Th Th O O O O O Th O O Th O O O O O B Th Th O O O B", "tags": "10111101010011110011001101001001100010001001010101010111000000010100100111211111222121211122212122222212121112221111221211211111212212222222111211111111111111111111111", "positions_angstrom": [[0.937, 2.014, 9.472], [8.316, 8.392, 5.18], [5.559, 3.419, 13.397], [1.956, 0.677, 11.685], [1.917, 2.317, 11.862], [9.191, 5.229, 12.701], [6.318, 6.711, 5.001], [4.212, 3.466, 10.021], [1.421, 1.264, 5.255], [6.432, 0.751, 10.014], [6.534, 1.057, 5.68], [5.37, 5.598, 5.693], [4.141, 9.96, 9.943], [4.21, 4.872, 9.21], [8.871, 9.03, 11.234], [0.347, 2.803, 11.732], [9.181, 1.003, 5.321], [1.27, 0.757, 8.552], [7.879, 10.112, 11.941], [8.999, 1.319, 10.47], [0.269, 9.429, 5.456], [5.67, 9.144, 5.488], [8.678, 7.628, 11.97], [3.411, 7.459, 8.908], [2.613, 5.385, 7.296], [6.866, 5.809, 11.427], [7.86, 4.992, 7.857], [8.038, 2.604, 7.038], [5.543, 6.609, 11.987], [3.978, 0.631, 5.456], [2.709, 4.539, 5.912], [9.119, 6.001, 9.988], [3.774, 8.396, 10.215], [3.137, 3.019, 6.209], [5.168, 0.045, 7.753], [8.206, 8.943, 8.08], [1.307, 9.924, 9.413], [0.126, 0.5, 5.839], [1.202, 4.577, 5.32], [2.591, 0.856, 7.625], [2.837, 3.233, 10.848], [9.595, 8.329, 7.501], [6.825, 8.054, 5.762], [6.043, 7.436, 13.286], [2.78, 1.459, 6.124], [4.39, 2.11, 9.133], [8.992, 4.563, 5.518], [8.479, 6.083, 11.514], [10.44, 6.802, 5.527], [5.481, 3.403, 11.021], [10.389, 5.257, 6.0], [1.42, 9.778, 11.029], [3.793, 6.082, 8.137], [10.425, 9.428, 11.513], [9.387, 3.591, 9.517], [7.559, 0.983, 11.136], [3.939, 5.173, 5.024], [8.042, 10.459, 7.514], [7.034, 8.044, 7.391], [0.086, 0.824, 7.451], [4.993, 6.322, 7.093], [9.786, 8.22, 5.886], [7.77, 4.099, 6.508], [8.367, 8.942, 9.68], [9.235, 4.966, 8.727], [5.022, 0.618, 9.232], [6.305, 4.276, 5.849], [5.329, 0.082, 6.13], [10.124, 2.455, 10.321], [7.97, 1.132, 6.403], [10.423, 5.112, 7.635], [2.477, 8.55, 11.218], [1.695, 6.486, 19.392], [9.59, 1.469, 18.178], [5.737, 6.816, 23.58], [9.733, 6.904, 19.877], [4.684, -0.176, 19.899], [4.296, 3.403, 20.044], [9.64, 8.693, 18.099], [3.818, 1.7, 17.909], [8.5, 1.564, 21.817], [1.78, 8.561, 23.206], [4.366, -0.188, 22.107], [3.429, 5.061, 17.607], [9.613, 3.314, 22.107], [0.091, 5.052, 19.249], [5.778, 5.059, 21.624], [8.333, 2.853, 16.459], [2.041, 5.015, 14.858], [3.615, 8.322, 18.274], [8.179, 6.81, 23.632], [2.927, -0.188, 23.63], [3.251, 5.062, 21.818], [8.006, -0.025, 16.724], [0.486, 6.814, 23.578], [7.112, 2.136, 12.188], [5.737, 3.312, 23.582], [0.529, 8.56, 21.621], [2.928, 3.312, 23.634], [1.779, 5.062, 23.206], [8.178, -0.189, 23.63], [7.032, 8.561, 23.207], [1.355, 8.578, 17.134], [1.78, 1.56, 23.206], [0.469, 5.093, 17.259], [0.528, 5.062, 21.62], [9.857, -0.179, 20.041], [0.8, 8.457, 19.385], [4.492, 6.672, 20.033], [3.25, 1.563, 21.818], [8.502, 8.561, 21.817], [8.499, 5.063, 21.816], [8.174, 7.057, 18.283], [4.275, 5.662, 12.35], [5.05, 7.694, 10.883], [6.231, 7.055, 17.826], [8.178, 3.313, 23.634], [5.778, 1.554, 21.624], [9.868, 1.411, 16.099], [0.527, 1.553, 21.622], [5.215, 1.774, 19.336], [7.392, 8.624, 19.412], [7.03, 1.56, 23.208], [3.326, 5.135, 19.53], [5.324, 8.403, 19.318], [0.706, 1.506, 19.464], [8.291, 10.265, 18.777], [3.625, 4.36, 13.724], [4.365, 3.313, 22.11], [8.141, 3.062, 18.442], [2.928, 6.812, 23.632], [5.778, 8.56, 21.624], [1.757, -0.219, 19.288], [9.616, -0.187, 22.105], [7.03, 5.062, 23.208], [3.25, 8.562, 21.817], [0.487, 3.314, 23.576], [4.365, 6.814, 22.107], [5.738, -0.187, 23.58], [0.486, -0.188, 23.578], [9.682, 3.25, 19.95], [10.13, 8.579, 16.038], [0.437, 7.108, 15.049], [9.616, 6.813, 22.105], [9.717, 5.114, 14.875], [2.132, 3.318, 16.654], [0.155, 3.001, 15.252], [3.916, 3.098, 15.419], [4.642, 5.631, 15.206], [6.088, 1.032, 15.728], [1.232, 1.236, 17.051], [6.106, 3.35, 15.712], [3.977, 8.412, 15.643], [10.175, 10.263, 15.076], [2.627, 6.778, 16.227], [1.622, 3.471, 19.172], [5.822, 9.963, 17.516], [7.244, 1.357, 19.32], [7.453, 5.189, 15.204], [6.188, 3.247, 18.071], [6.602, 0.167, 16.601], [6.139, 7.228, 15.398], [3.278, 10.163, 17.196], [8.482, 7.366, 16.281], [2.491, 2.755, 13.279], [8.557, 5.074, 18.483], [6.041, 3.01, 12.19]]}, "run_times": ["melt and quench of 2 cells with the learned potential PET-MAD, 64 runs (167 atoms): 2,367 to 5,486 s each on 4 vCPUs (AMD EPYC, Intel Xeon).", "r²SCAN relaxation, 128 runs (167 atoms): 151 to 1,305 s each on 16 vCPUs (AMD EPYC, Intel Xeon).", "HSE06 single point, 4 runs (167 atoms): 779 to 1,494 s each on 16 vCPUs (AMD EPYC, Intel Xeon)."]}